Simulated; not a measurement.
{"formula": "Sc4CoGa12", "space_group": "Im-3m", "property": "Bader charges", "method": {"name": "r²SCAN, with Bader's analysis of the density", "program": "our DFT code", "known_error": "In our tests on over 100 crystals, our DFT code's and VASP's mean charges of an element differed by 0.01 e in the median, and by about 0.3 e at most, in perchlorates, where our DFT code's match a calculation with all the electrons."}, "notes": ["Sites are numbered by element in the order of the structure's list, and are given only where an element's atoms differ by 0.05 e or more.", "A Bader charge is not an oxidation state: in a salt it's usually smaller, and in an alloy it also counts how the atoms share the space.", "Our own script averages the atoms' charges, and gives any maximum of the density on a bond between two like atoms of a non-metal or metalloid to those atoms.", "Electrons between the atoms, as in an electride, count as an atom's unless the density has a maximum there.", "The remaining notes are on the crystal's structure and ground state.", "r²SCAN puts the magnetic metals Cr, Fe and Co too low in energy beside many of their compounds, so one that has been made can seem unstable, most of all where that element is among its competing phases."], "structure": {"cell": {"a": 8.238}, "sites": [["Sc", "8c", 0.25, 0.25, 0.25], ["Co", "2a", 0, 0, 0], ["Ga", "12d", 0.25, 0, 0.5], ["Ga", "12e", 0.2826, 0, 0]], "relaxed_in": "r²SCAN", "starting_structure": "a calculated one from the Alexandria database"}, "values": {"mean_charges_e": {"Sc": 1.46, "Co": -0.59, "Ga": -0.44}, "charges_of_unlike_sites_e": {"Ga1": -0.49, "Ga2": -0.39}, "mean_basin_volumes_Å3": {"Sc": 11.5, "Co": 14.2, "Ga": 18.3}}, "ground_state": {"method": "r²SCAN", "program": "our DFT code", "energy_above_hull_meV_per_atom": 15, "magnetic_order": "none"}, "run_times": {"this_property": ["Our DFT code, r²SCAN single point with Bader charges (17 atoms, 10×10×10 k-mesh): 19 s on 16 vCPUs (AMD EPYC)."]}}